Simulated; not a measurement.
{"formula": "C12H16I3KMnO15", "space_group": "P1", "property": "surface energy and band edges", "of": {"face": "(-1 1 1)", "terminations": ["O (out of CHO3I), with C at 1.09 Å, HO2 (out of CH2O2) at 1.46 Å, H at 1.78 Å, CH2 at 2.11 Å, O at 2.29 Å, O at 2.37 Å, C (out of CO) at 2.60 Å and C at 2.74 Å beneath it as cut", "O (out of CO), with CH (out of CH2O2) at 1.03 Å, O at 1.22 Å, I at 1.31 Å, H at 1.59 Å, 2 O at 2.00 Å, K at 2.17 Å, 2 C at 2.35 Å, CHO2I (out of CHO3I) at 2.52 Å and CH2O at 2.97 Å beneath it as cut"]}, "method": {"name": "r²SCAN+U+rVV10 (U = 1.7 eV on Mn) on a slab", "program": "dft"}, "notes": ["The cut isn't flat, but goes round some atoms.", "The slab's two sides differ, so its energy and stress are their means, and any pair of numbers is in the order of the terminations.", "With a U, the d or f electrons at a face may have several states, and no other was sought.", "The slab is bare and stoichiometric. A learned potential (PET-OMat) chose its cut.", "The values leave out spin–orbit coupling.", "The remaining notes are on the crystal's structure and ground state.", "In our tests on oxides of divalent Mn or Ni, the gap in r²SCAN with a U was mostly too narrow, by up to 1.8 eV.", "With spin–orbit coupling a gap in r²SCAN+U+rVV10 is usually too narrow, so it needn't be nearer the real one than the gap without.", "r²SCAN+U+rVV10 can choose the wrong magnetic order, or give one to a crystal that really has none."], "caution": "Some of these results are doubtful; see the notes after them.", "values": {"mean_surface_energy_J_per_m2": null, "ionisation_energy_eV": null, "electron_affinity_eV": null}, "structure": {"cell": {"a": 5.752, "b": 9.037, "c": 10.891, "alpha": 92.43, "beta": 92.36, "gamma": 97.21}, "sites": [["K", "1a", -0.0027, 0.0049, -0.003], ["Mn", "1a", 0.6181, 0.0968, 0.7326], ["H", "1a", 0.0656, 0.0039, 0.6996], ["H", "1a", 0.0844, 0.6407, 0.9173], ["H", "1a", 0.1377, 0.6528, 0.7157], ["H", "1a", 0.1423, 0.0216, 0.2883], ["H", "1a", 0.1585, 0.2713, 0.3025], ["H", "1a", 0.2701, 0.3443, 0.0066], ["H", "1a", 0.3975, 0.3648, 0.8149], ["H", "1a", 0.4405, 0.4218, 0.1883], ["H", "1a", 0.4835, 0.9571, 0.9577], ["H", "1a", 0.5043, -0.0106, 0.3936], ["H", "1a", 0.523, 0.3284, 0.4207], ["H", "1a", 0.463, 0.1324, 0.9658], ["H", "1a", 0.7054, 0.4957, 0.9132], ["H", "1a", 0.8357, 0.0858, 0.5025], ["H", "1a", 0.8011, 0.491, 0.6389], ["H", "1a", 0.9078, 0.7943, 0.5909], ["C", "1a", 0.2671, 0.0739, 0.5169], ["C", "1a", 0.303, 0.2167, 0.2678], ["C", "1a", 0.4292, 0.3013, 0.1663], ["C", "1a", 0.4975, 0.0923, 0.4499], ["C", "1a", 0.5049, 0.223, 0.3657], ["C", "1a", 0.6127, 0.7616, 0.7022], ["C", "1a", 0.6755, 0.2579, 0.1806], ["C", "1a", 0.738, 0.4366, 0.8268], ["C", "1a", 0.7788, 0.5484, 0.7274], ["C", "1a", 0.8719, 0.8036, 0.6893], ["C", "1a", 0.9555, 0.3576, 0.8464], ["C", "1a", 0.9758, 0.6788, 0.7549], ["O", "1a", 0.0091, 0.7207, 0.8812], ["O", "1a", 0.0809, 0.0391, 0.4531], ["O", "1a", 0.1417, 0.4362, 0.8874], ["O", "1a", 0.2263, 0.0696, 0.2213], ["O", "1a", 0.2799, 0.0951, 0.6325], ["O", "1a", 0.3373, 0.2629, 0.0467], ["O", "1a", 0.4676, 0.8482, 0.7046], ["O", "1a", 0.484, 0.0465, 0.9104], ["O", "1a", 0.5437, 0.3293, 0.7896], ["O", "1a", 0.5605, 0.6168, 0.7147], ["O", "1a", 0.6896, 0.1159, 0.5377], ["O", "1a", 0.7177, 0.2216, 0.2966], ["O", "1a", 0.8155, 0.2512, 0.1017], ["O", "1a", 0.9282, 0.9493, 0.7392], ["O", "1a", 0.9373, 0.2208, 0.8185], ["I", "1a", 0.2183, 0.5984, 0.4385], ["I", "1a", 0.498, 0.7347, 0.0816], ["I", "1a", 0.8716, 0.6737, 0.2626]], "relaxed_in": "r²SCAN+U+rVV10 (U = 1.7 eV on Mn)", "starting_structure": "a measured one from the Crystallography Open Database", "slab": {"atoms": 240, "thickness_A": 23.3, "surface_cell": {"a": 10.09, "b": 12.11, "gamma": 80.7}}}, "ground_state": {"method": "r²SCAN+U+rVV10", "program": "dft", "energy_above_hull_meV_per_atom": 160, "magnetic_order": "ferromagnetic", "kind_of_order_is_decided_in_this_method": false}, "notes_on_the_results": {"notes": ["As cut, the slab has an electric field inside, from a polar cut or from charge that passes between its sides, and it wasn't relaxed. Another termination of this face needn't have one. Such a field tilts a slab's levels, and makes its energy depend on its thickness. So its figures are unreliable, and none is given as a value.", "The cut breaks 2.5 K–O (2.80 to 2.83 Å) and 1.7 Mn–O (2.31 to 2.36 Å) bonds per nm², besides 0.8 K–O (2.98 Å) contacts and 2.5 H···O (1.63 to 1.87 Å) hydrogen bonds, for the two new faces together.", "The remaining notes are on the crystal's structure and ground state.", "The magnetic order is undecided, since the lowest states are too close to rank with confidence."], "on_the_method": {"known_error": "None applies, since it gives no value."}}, "run_times": {"this_property": ["The learned potential PET-OMat, first guess at the structure, which DFT may not use (48 atoms): 45 s on 4 vCPUs (Intel Xeon).", "The learned potential PET-OMat, screening and relaxations of candidate slabs, 8 runs: from 14 s (at most 96 atoms) to 15 min (at most 200 atoms, 7 faces) on 16 vCPUs, summing to 55 min.", "r²SCAN+U+rVV10 single point, 19 runs (spin-polarised): from 24 s (48 atoms, 24 k-points) to 34 min (144 atoms, 50 k-points, cell with vacuum) on 16 vCPUs, summing to 2.2 h.", "r²SCAN+U+rVV10 single point with band energies (48 atoms, 12 k-points, bands at 1 k-point, spin-polarised): 20 s on 16 vCPUs (Intel Xeon).", "HSE06 single point with band energies (48 atoms, 12 k-points, bands at 3 k-points, spin-polarised): 2.3 min on 32 vCPUs (Intel Xeon).", "Together these used 52 vCPU-hours.", "These runs were for 8 cuts of its faces together."]}}